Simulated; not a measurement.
{"formula": "Cu9GaAl2", "space_group": "P4/mmm", "property": "plasma frequency and Fermi velocity", "method": {"name": "r²SCAN", "program": "The DFT code and BoltzTraP2 26.3.1", "known_error": "In our tests on 28 metals, its plasma frequencies missed the measured ones by 13% in the median and were mostly too high, most of all in the magnets Fe and FeSn, at 1.7 and 2.6 times the measured."}, "notes": ["BoltzTraP2 interpolated the bands from 5994 irreducible k-points. The sums over the Fermi surface are at 300 K, without spin–orbit coupling. The plasma frequency is Drude's, unscreened. All electrons are taken to have one mean free path λ, which isn't calculated. Correlations that make electrons heavier are left out."], "values": {"plasma_frequency_eV": 8.38, "rms_fermi_velocity_1e5_m_per_s": 10.7, "resistivity_times_mean_free_path_1e-16_ohm_m2": 7.72, "lowest_plasma_frequency_eV": 8.33, "highest_plasma_frequency_eV": 8.4, "resistivity_times_mean_free_path_along_best_axis_1e-16_ohm_m2": 7.72, "resistivity_times_mean_free_path_along_worst_axis_1e-16_ohm_m2": 7.72}, "structure": {"cell": {"a": 3.664, "c": 10.815}, "sites": [["Cu", "1a", 0, 0, 0], ["Cu", "2e", 0, 0.5, 0.5], ["Cu", "2g", 0, 0, 0.333], ["Cu", "4i", 0, 0.5, 0.1671], ["Ga", "1c", 0.5, 0.5, 0], ["Al", "2h", 0.5, 0.5, 0.3337]], "relaxed_in": "r²SCAN", "starting_structure": "a calculated one from the Alexandria database"}, "ground_state": {"method": "r²SCAN", "program": "dft", "energy_above_hull_meV_per_atom": 9, "magnetic_order": "none"}, "notes_on_the_results": {"notes": ["The plasma frequency is 8.40 eV in the ab plane and 8.33 along c, with a root mean square of 8.38. On their own k-mesh, these sums have 0.28 states per eV and atom at the Fermi level."]}, "run_times": {"this_property": ["r²SCAN single point with band energies (12 atoms, 324 k-points, bands at 60 k-points): 18 s on 4 vCPUs (AMD EPYC).", "r²SCAN single point with band energies, 20 runs (12 atoms, 324 k-points): from 8 s (bands at 140 k-points) to 22 s (bands at 749 k-points) on 16 vCPUs (AMD EPYC), summing to 6.0 min.", "BoltzTraP2, band interpolation and Boltzmann transport, 5 runs (12 atoms, 6 bands): from 13 s (60 irreducible k-points) to 40 s (2,223 irreducible k-points) on 4 vCPUs (AMD EPYC), summing to 97 s.", "BoltzTraP2, band interpolation and Boltzmann transport (12 atoms, 6 bands, 5,994 irreducible k-points): 3.7 min on 32 vCPUs (AMD EPYC).", "Together these used 3.7 vCPU-hours."]}}